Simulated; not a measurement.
{"film": "amorphous In–Ga–Zn oxide (In:Ga:Zn = 5:1:3)", "defect": "one added H", "method": "Plane-wave PAW DFT in VASP 6.6.1, with the potentials In_d, Ga_d_GW, Zn, O and H, at 450 eV, in a periodic amorphous cell of about 72 metal atoms, made self-consistent at the one k-point (¼, ¼, ¼). Each run begins with a rough one in PBEsol, which in a charged cell gives a BRMIX warning, as it starts from neutral atoms. Every run is a single point at a structure that r²SCAN relaxed in our DFT code, in a cell that a learned potential had quenched. A defect's structure is a minimum from a search about one site. It needn't be the lowest there, nor its charge the stable one. The cell has one defect for about 100 O, and a uniform background cancels any charge. Its O are matched to the perfect film's by the least movement, which also names any vacant site, and a distance from the defect is from the nearest of that site and its H. The O K edge is the absorption of X-rays by one O's 1s electron, in the dipole approximation, as the mean of three polarisations. The cell is made self-consistent, without spin, with a whole 1s electron or half of one taken from that O and from the cell, in the meta-GGA r²SCAN or LAK. With that density held, the empty levels are found at four special k-points. A line's energy is its level, plus the cost in total energy of the whole hole in the same functional, plus one constant for each method, which puts crystalline ZnO's highest peak at 537.6 eV, the median of seven published spectra, which span 1.1 eV. Lines are Gaussians, 1 eV wide at half height, and there are no vibrations or excitations of a second electron. Everything is for 528 to 548 eV. The edge is where the cross-section first reaches 0.25 Mb, the mean energy is weighted by it, and a peak is a maximum that stands out by 3% of the highest. An initial-state shift is the depth of r²SCAN's 1s level with no hole, less the mean in the perfect cell. For that, the levels of the half of the atoms that lie furthest from the defect are aligned with the perfect cell's. The O is the hydroxyl's, or at a vacancy the one within 4 Å whose level the vacancy changes most, up or down. It's compared with the O at the same site of the perfect film. A film's spectrum would be the mean over all its O. The initial-state shifts aren't corrected for the charged defect's periodic images or background. In, Ga and Zn count as bonded to O within 2.65, 2.35 and 2.5 Å, and to H within 2.45, 2.2 and 2.25, and H to O within 1.3.", "film's_making": "The film is modelled by 6 cubic, periodic and stoichiometric cells of 168 atoms, with no surface and no hydrogen of their own. A learned potential cooled each from a melt, at 10 K/ps from 1,900 to 700 K, at no pressure. 2 more of this film's cells were dropped for beginning to crystallise. r²SCAN relaxed the cells to zero pressure, though a cube keeps a shear stress of about 1 GPa, and aged them: it put a vacancy (neutral, and +2) or a proton at each O, or a hydride beside each metal atom, relaxed, undid that and relaxed again, and kept any form that was over 0.04 eV lower with no O–O or metal–metal bond. A wider search can still find lower ones. A sputtered or ALD film isn't made so, and its structure may differ.", "known_errors": "At three sites in r²SCAN with a whole hole, a 3×3×3 mesh in place of the four k-points changed the cross-section by 1% on average, and moved the edge and peaks by at most 0.1 eV, though a faint peak can come or go. No larger cell was tried, and no second code has repeated a spectrum.", "lab_check": "Six measured peaks of crystalline β-Ga₂O₃, In₂O₃ and Mg(OH)₂ were compared with our nearest ones. On the scale that we had fixed beforehand, from the highest peaks of ZnO and MgO, r²SCAN's with a whole hole were 1.0 eV off on average, or 30% of the peaks' spacing, which misses our bar of 15%. That matched different peaks of MgO, so after seeing the spectra we set the scale here on ZnO alone. On it the miss is 0.5 eV (15%) with a whole hole in either functional, which is no fresh test. Half a hole does as well on the oxides, but gives no separate first peak in the hydroxide. The heights weren't checked, and we found no measured spectrum of a film like these or of a defect.", "series": "O K edges: added H atoms in amorphous In–Ga–Zn oxide (In:Ga:Zn = 5:1:3)", "cell": {"name": "cell 4, site 115", "atoms_with_no_defect": "In40 Ga8 Zn24 O96", "side_Å": 13.02, "film's_density_g/cm³": 6.31}, "charge": "+1", "hydrogen_is": "a hydroxyl", "atoms_within_4_Å_of_the_defect_or_described_below,_by_their_numbers_in_this_cell,_xyz_in_Å": "H 168: 0.00 0.00 0.00; O 115: 0.39 0.36 -0.84; O 105: -0.69 -0.80 1.38; O 164: -1.40 -1.47 -1.22; Zn 52: 0.93 2.16 -0.28; In 17: 0.74 -1.58 -1.81; O 90: -2.33 1.36 0.10; In 27: -2.03 0.47 -1.85; In 38: -1.23 -2.74 0.53; In 36: -1.94 0.55 2.30; O 120: 0.93 2.49 1.64; In 10: 0.50 -1.45 3.00; O 116: 0.62 -3.37 -0.37; O 112: 2.29 -0.39 2.55; Ga 42: 1.60 1.27 2.89; O 138: 2.78 -2.00 -1.31; O 76: -0.25 3.47 -1.22; O 99: 2.72 2.28 -1.01; O 165: 0.05 0.60 3.67; Zn 67: 2.64 1.04 -2.46; O 122: 1.72 -0.49 -3.42; O 153: -1.02 1.26 -3.57", "O": "atom 115", "is": "a hydroxyl's O", "neighbours_(and_how_many_O_each_metal_has)": "Zn at 1.96 Å (4 O), In at 2.20 Å (6 O), In at 2.63 Å (6 O); H at 0.997 Å", "from_the_defect_Å": 1.0, "in_the_perfect_film": "Zn at 1.91 Å (4 O), In at 2.10 Å (5 O), Zn at 2.19 Å (5 O), In at 2.34 Å (6 O)", "moved_from_there_Å": 0.65, "initial-state_shift_in_r²SCAN_eV": 0.33, "of_which_the_change_from_the_perfect_film_eV": 0.95, "absorption_in_the_perfect_film": {"cross-section_in_Mb_at_every_0.5_eV_from_528_eV": {"r²SCAN, whole hole": "0.00 0.00 0.00 0.01 0.02 0.07 0.15 0.29 0.51 0.68 0.71 0.78 0.88 0.91 0.86 0.73 0.61 0.59 0.62 0.60 0.57 0.58 0.63 0.65 0.59 0.52 0.51 0.53 0.55 0.51 0.45 0.48 0.49 0.40 0.34 0.34 0.34 0.32 0.30 0.30 0.31", "r²SCAN, half a hole": "0.00 0.00 0.01 0.02 0.06 0.11 0.20 0.35 0.54 0.64 0.66 0.77 0.90 1.00 1.02 0.85 0.73 0.72 0.72 0.71 0.71 0.74 0.79 0.79 0.70 0.62 0.62 0.65 0.63 0.58 0.60 0.64 0.56 0.46 0.45 0.44 0.41 0.37 0.34 0.34 0.35", "LAK, whole hole": "0.00 0.00 0.00 0.01 0.03 0.08 0.17 0.32 0.54 0.69 0.74 0.80 0.86 0.86 0.77 0.65 0.57 0.56 0.57 0.56 0.55 0.57 0.63 0.63 0.57 0.50 0.50 0.52 0.54 0.48 0.43 0.47 0.47 0.39 0.34 0.34 0.33 0.31 0.29 0.29 0.31"}, "peaks_in_eV_(and_Mb)": {"r²SCAN, whole hole": "534.5 (0.91), 539.3 (0.65), 541.9 (0.55), 543.8 (0.50)", "r²SCAN, half a hole": "534.8 (1.03), 539.2 (0.80), 541.6 (0.65), 543.4 (0.64)", "LAK, whole hole": "534.2 (0.87), 539.2 (0.64), 541.9 (0.54), 543.7 (0.48)"}, "edge_eV": {"r²SCAN, whole hole": 531.38, "r²SCAN, half a hole": 531.2, "LAK, whole hole": 531.3}, "mean_energy_eV": {"r²SCAN, whole hole": 538.47, "r²SCAN, half a hole": 538.64, "LAK, whole hole": 538.41}}, "absorption_with_the_defect": {"cross-section_in_Mb_at_every_0.5_eV_from_528_eV": {"r²SCAN, whole hole": "0.00 0.00 0.00 0.00 0.00 0.00 0.00 0.01 0.03 0.09 0.18 0.34 0.53 0.62 0.69 0.72 0.71 0.88 1.08 1.12 1.19 1.30 1.29 1.13 0.92 0.71 0.60 0.52 0.42 0.35 0.32 0.31 0.33 0.34 0.34 0.34 0.32 0.31 0.36 0.40 0.42", "r²SCAN, half a hole": "0.00 0.00 0.00 0.00 0.00 0.00 0.01 0.03 0.06 0.12 0.21 0.35 0.47 0.53 0.59 0.63 0.64 0.78 0.87 0.83 0.86 0.86 0.91 1.14 1.43 1.46 1.30 1.06 0.81 0.59 0.47 0.43 0.43 0.42 0.39 0.36 0.34 0.38 0.44 0.49 0.45", "LAK, whole hole": "0.00 0.00 0.00 0.00 0.00 0.00 0.00 0.01 0.03 0.08 0.17 0.32 0.51 0.65 0.73 0.77 0.74 0.86 1.03 1.09 1.18 1.29 1.22 1.06 0.89 0.69 0.58 0.52 0.42 0.35 0.32 0.32 0.33 0.33 0.33 0.33 0.32 0.32 0.35 0.40 0.41"}, "peaks_in_eV_(and_Mb)": {"r²SCAN, whole hole": "538.7 (1.32)", "r²SCAN, half a hole": "540.3 (1.49)", "LAK, whole hole": "538.6 (1.29)"}, "edge_eV": {"r²SCAN, whole hole": 533.24, "r²SCAN, half a hole": 533.15, "LAK, whole hole": 533.28}, "mean_energy_eV": {"r²SCAN, whole hole": 539.33, "r²SCAN, half a hole": 539.95, "LAK, whole hole": 539.32}}, "change_from_the_perfect_film_eV": {"edge": {"r²SCAN, whole hole": 1.85, "r²SCAN, half a hole": 1.95, "LAK, whole hole": 1.99}, "mean energy": {"r²SCAN, whole hole": 0.86, "r²SCAN, half a hole": 1.31, "LAK, whole hole": 0.91}}, "run_times": ["r²SCAN ground state, with core levels and field gradients, in VASP, 2 runs (168 to 169 atoms): 646 to 940 s each on 16 vCPUs (AMD EPYC).", "r²SCAN single point with a core hole, and its absorption at that density, in VASP, 2 runs (168 to 169 atoms): 1,740 to 2,184 s each on 16 vCPUs (AMD EPYC).", "r²SCAN single point with half a core hole, and its absorption at that density, in VASP, 2 runs (168 to 169 atoms): 2,150 to 2,628 s each on 16 vCPUs (AMD EPYC, Intel Xeon).", "LAK single point with a core hole, and its absorption at that density, in VASP, 2 runs (168 to 169 atoms): 1,808 to 2,647 s each on 16 vCPUs (AMD EPYC).", "LAK ground state, with core levels and field gradients, in VASP, 2 runs (168 to 169 atoms): 720 to 1,178 s each on 16 vCPUs (AMD EPYC, Intel Xeon)."]}